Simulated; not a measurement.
{"series": "On the fivefold site of the (01-12) face of a trifluoride of corner-sharing octahedra, a metal atom takes 2 Cl in exchange for the surface's halide", "what_changes": "the compound", "about": "These values are gathered from the members' own records, and the series may have further members that aren't given here. A pair of members is compared in the methods that have both. The methods disagree on it if two put it in opposite orders, each by more than any stated margin, and it's otherwise too close to tell if one is within that margin. Signs are counted likewise. A percentage is null where the mean size is within the margin. Agreement between methods doesn't show that they're right.", "quantities": [{"quantity": "the energy to take up the last ligand from its acid, in eV", "methods_and_checks": ["A model of a step in thermal atomic layer etching. Materials and reagents are varied systematically, so this pair needn't be a known or workable etch. Each value is the energy of its equation's right side less the left, so a large positive one is a very unfavourable step. What isn't in square brackets is a gas. Each gas is the one written molecule, though some would condense or form dimers, as those of Al and Ga do strongly. Plane-wave PAW DFT, with no zero-point terms. Learned potentials proposed the structures, r²SCAN+rVV10 converged them, and any other method is a single point on those. RPBE has no dispersion term, so can put a state that dispersion binds, as it does a large adsorbed molecule, far too high. This sort missed our check against the temperatures at which chlorosilanes and TiCl₄ begin to etch fluoride powders, which tests only an order. Over 17 cases, the energy of an atom's whole removal from one flat face in r²SCAN+rVV10 put 28 of 38 like pairs (74%) in the measured order, where the mark was 75% and chance gives 50%. Those cases rest on seven slabs, and no other ligand or sort of surface was tested. With two or more ligands on the atom, one search alone can miss a far lower form. "], "members": [{"member": "AlF₃", "note": "[Al with 1 Cl] + HCl → [Al with 2 Cl] + HF. By a learned potential, the surface with 1 Cl on its Al atom and 1 F fewer is metastable by about 0.7 eV.", "r²SCAN+rVV10": 0.52, "HSE06-D3(BJ)": 0.44, "rev-vdW-DF2": 0.54, "RPBE": 0.74, "ωB97M-V": 0.47}, {"member": "CrF₃", "note": "[Cr with 1 Cl] + HCl → [Cr with 2 Cl] + HF. By a learned potential, the surface with 2 Cl on its Cr atom and 2 F fewer is metastable by about 0.4 eV. HSE06-D3(BJ) and rev-vdW-DF2 are less sure here. Its own record lists a doubt.", "r²SCAN+rVV10": 0.17, "HSE06-D3(BJ)": 0.28, "rev-vdW-DF2": 0.13, "RPBE": 0.41, "ωB97M-V": 0.23}, {"member": "FeF₃", "note": "[Fe with 1 Cl] + HCl → [Fe with 2 Cl] + HF. By a learned potential, the surface with 2 Cl on its Fe atom and 2 F fewer is metastable by about 0.7 eV. HSE06-D3(BJ) is less sure here.", "r²SCAN+rVV10": 0.13, "HSE06-D3(BJ)": 0.28, "rev-vdW-DF2": 0.19, "RPBE": 0.6, "ωB97M-V": 0.17}, {"member": "GaF₃", "note": "[Ga with 1 Cl] + HCl → [Ga with 2 Cl] + HF. By a learned potential, the surface with 2 Cl on its Ga atom and 2 F fewer is metastable by about 0.7 eV.", "r²SCAN+rVV10": 0.25, "HSE06-D3(BJ)": 0.16, "rev-vdW-DF2": 0.21, "RPBE": 0.47, "ωB97M-V": 0.24}], "agreement": {"margin": 0.03, "all methods but RPBE": {"on_each_member's_sign": {"agree": 4, "disagree": 0}, "on_each_pair's_order": {"agree": 3, "disagree": 3}}, "all methods": {"on_each_member's_sign": {"agree": 4, "disagree": 0}, "on_each_pair's_order": {"agree": 3, "disagree": 3}}, "HSE06-D3(BJ) against r²SCAN+rVV10": {"on_each_member's_sign": {"agree": 4, "disagree": 0}, "on_each_pair's_order": {"agree": 3, "disagree": 2, "too_close_to_tell": 1}, "mean_difference": 0.0225, "mean_absolute_difference_as_percent_of_the_mean_size": 40.2, "mean_absolute_difference_in_changes_between_members_as_percent_of_their_mean_size": 72.8}, "rev-vdW-DF2 against r²SCAN+rVV10": {"on_each_member's_sign": {"agree": 4, "disagree": 0}, "on_each_pair's_order": {"agree": 4, "disagree": 1, "too_close_to_tell": 1}, "mean_difference": 0.0, "mean_absolute_difference_as_percent_of_the_mean_size": 15.0, "mean_absolute_difference_in_changes_between_members_as_percent_of_their_mean_size": 28.8}, "ωB97M-V against r²SCAN+rVV10": {"on_each_member's_sign": {"agree": 4, "disagree": 0}, "on_each_pair's_order": {"agree": 5, "disagree": 0, "too_close_to_tell": 1}, "mean_difference": 0.01, "mean_absolute_difference_as_percent_of_the_mean_size": 15.0, "mean_absolute_difference_in_changes_between_members_as_percent_of_their_mean_size": 30.4}, "RPBE against r²SCAN+rVV10": {"on_each_member's_sign": {"agree": 4, "disagree": 0}, "on_each_pair's_order": {"agree": 4, "disagree": 2}, "mean_difference": 0.287, "mean_absolute_difference_as_percent_of_the_mean_size": 107.5, "mean_absolute_difference_in_changes_between_members_as_percent_of_their_mean_size": 61.6}}}, {"quantity": "the energy for the atom to leave with its ligands, in eV", "methods_and_checks": ["A model of a step in thermal atomic layer etching. Materials and reagents are varied systematically, so this pair needn't be a known or workable etch. Each value is the energy of its equation's right side less the left, so a large positive one is a very unfavourable step. What isn't in square brackets is a gas. Each gas is the one written molecule, though some would condense or form dimers, as those of Al and Ga do strongly. Plane-wave PAW DFT, with no zero-point terms. Learned potentials proposed the structures, r²SCAN+rVV10 converged them, and any other method is a single point on those. RPBE has no dispersion term, so can put a state that dispersion binds, as it does a large adsorbed molecule, far too high. This sort missed our check against the temperatures at which chlorosilanes and TiCl₄ begin to etch fluoride powders, which tests only an order. Over 17 cases, the energy of an atom's whole removal from one flat face in r²SCAN+rVV10 put 28 of 38 like pairs (74%) in the measured order, where the mark was 75% and chance gives 50%. Those cases rest on seven slabs, and no other ligand or sort of surface was tested. With two or more ligands on the atom, one search alone can miss a far lower form. "], "members": [{"member": "AlF₃", "note": "[Al with 2 Cl] → [vacancy] + AlFCl₂. By a learned potential, the surface with 2 Cl on its Al atom and 2 F fewer is metastable by about 0.3 eV. In r²SCAN+rVV10 the vacancy can heal by 0.7 eV.", "r²SCAN+rVV10": 4.61, "HSE06-D3(BJ)": 4.2, "rev-vdW-DF2": 3.73, "RPBE": 1.74, "ωB97M-V": 4.46}, {"member": "CrF₃", "note": "[Cr with 2 Cl] → [vacancy] + CrFCl₂. By a learned potential, the surface with 2 Cl on its Cr atom and 2 F fewer is metastable by about 0.4 eV. In r²SCAN+rVV10 the vacancy can heal by 1.5 eV. HSE06-D3(BJ) and rev-vdW-DF2 are less sure here. Its own record lists a doubt. ", "r²SCAN+rVV10": 6.01, "HSE06-D3(BJ)": 5.42, "rev-vdW-DF2": 4.62, "RPBE": 2.41}, {"member": "FeF₃", "note": "[Fe with 2 Cl] → [vacancy] + FeFCl₂. By a learned potential, the surface with 2 Cl on its Fe atom and 2 F fewer is metastable by about 0.7 eV. In r²SCAN+rVV10 the vacancy can heal by 0.5 eV. HSE06-D3(BJ) is less sure here.", "r²SCAN+rVV10": 4.21, "HSE06-D3(BJ)": 3.4, "rev-vdW-DF2": 3.05, "RPBE": 1.05, "ωB97M-V": 4.27}, {"member": "GaF₃", "note": "[Ga with 2 Cl] → [vacancy] + GaFCl₂. By a learned potential, the surface with 2 Cl on its Ga atom and 2 F fewer is metastable by about 0.7 eV. In r²SCAN+rVV10 the vacancy can heal by 1.1 eV.", "r²SCAN+rVV10": 3.77, "HSE06-D3(BJ)": 3.25, "rev-vdW-DF2": 2.83, "RPBE": 0.88, "ωB97M-V": 3.57}], "agreement": {"margin": 0.03, "all methods but RPBE": {"on_each_member's_sign": {"agree": 4, "disagree": 0}, "on_each_pair's_order": {"agree": 6, "disagree": 0}}, "all methods": {"on_each_member's_sign": {"agree": 4, "disagree": 0}, "on_each_pair's_order": {"agree": 6, "disagree": 0}}, "HSE06-D3(BJ) against r²SCAN+rVV10": {"on_each_member's_sign": {"agree": 4, "disagree": 0}, "on_each_pair's_order": {"agree": 6, "disagree": 0}, "mean_difference": -0.583, "mean_absolute_difference_as_percent_of_the_mean_size": 12.5, "mean_absolute_difference_in_changes_between_members_as_percent_of_their_mean_size": 17.8}, "rev-vdW-DF2 against r²SCAN+rVV10": {"on_each_member's_sign": {"agree": 4, "disagree": 0}, "on_each_pair's_order": {"agree": 6, "disagree": 0}, "mean_difference": -1.09, "mean_absolute_difference_as_percent_of_the_mean_size": 23.5, "mean_absolute_difference_in_changes_between_members_as_percent_of_their_mean_size": 24.6}, "ωB97M-V against r²SCAN+rVV10": {"on_each_member's_sign": {"agree": 3, "disagree": 0}, "on_each_pair's_order": {"agree": 3, "disagree": 0}, "mean_difference": -0.0967, "mean_absolute_difference_as_percent_of_the_mean_size": 3.3, "mean_absolute_difference_in_changes_between_members_as_percent_of_their_mean_size": 31.0}, "RPBE against r²SCAN+rVV10": {"on_each_member's_sign": {"agree": 4, "disagree": 0}, "on_each_pair's_order": {"agree": 6, "disagree": 0}, "mean_difference": -3.13, "mean_absolute_difference_as_percent_of_the_mean_size": 67.3, "mean_absolute_difference_in_changes_between_members_as_percent_of_their_mean_size": 34.6}}}, {"quantity": "the energy of the whole removal from this site, in eV", "methods_and_checks": ["A model of a step in thermal atomic layer etching. Materials and reagents are varied systematically, so this pair needn't be a known or workable etch. Each value is the energy of its equation's right side less the left, so a large positive one is a very unfavourable step. What isn't in square brackets is a gas. Each gas is the one written molecule, though some would condense or form dimers, as those of Al and Ga do strongly. Plane-wave PAW DFT, with no zero-point terms. Learned potentials proposed the structures, r²SCAN+rVV10 converged them, and any other method is a single point on those. RPBE has no dispersion term, so can put a state that dispersion binds, as it does a large adsorbed molecule, far too high. This sort missed our check against the temperatures at which chlorosilanes and TiCl₄ begin to etch fluoride powders, which tests only an order. Over 17 cases, the energy of an atom's whole removal from one flat face in r²SCAN+rVV10 put 28 of 38 like pairs (74%) in the measured order, where the mark was 75% and chance gives 50%. Those cases rest on seven slabs, and no other ligand or sort of surface was tested. With two or more ligands on the atom, one search alone can miss a far lower form. "], "members": [{"member": "AlF₃", "note": "[surface] + 2 HCl → [vacancy] + AlFCl₂ + 2 HF. In r²SCAN+rVV10 the vacancy can heal by 0.7 eV.", "r²SCAN+rVV10": 6.13, "HSE06-D3(BJ)": 5.54, "rev-vdW-DF2": 5.24, "RPBE": 3.64, "ωB97M-V": 5.89}, {"member": "CrF₃", "note": "[surface] + 2 HCl → [vacancy] + CrFCl₂ + 2 HF. In r²SCAN+rVV10 the vacancy can heal by 1.5 eV. HSE06-D3(BJ) and rev-vdW-DF2 are less sure here. Its own record lists a doubt. ", "r²SCAN+rVV10": 6.01, "HSE06-D3(BJ)": 5.52, "rev-vdW-DF2": 4.57, "RPBE": 2.92}, {"member": "FeF₃", "note": "[surface] + 2 HCl → [vacancy] + FeFCl₂ + 2 HF. In r²SCAN+rVV10 the vacancy can heal by 0.5 eV. HSE06-D3(BJ) is less sure here.", "r²SCAN+rVV10": 4.25, "HSE06-D3(BJ)": 3.69, "rev-vdW-DF2": 3.2, "RPBE": 1.89, "ωB97M-V": 4.35}, {"member": "GaF₃", "note": "[surface] + 2 HCl → [vacancy] + GaFCl₂ + 2 HF. In r²SCAN+rVV10 the vacancy can heal by 1.1 eV.", "r²SCAN+rVV10": 3.96, "HSE06-D3(BJ)": 3.31, "rev-vdW-DF2": 2.96, "RPBE": 1.53, "ωB97M-V": 3.73}], "agreement": {"margin": 0.03, "all methods but RPBE": {"on_each_member's_sign": {"agree": 4, "disagree": 0}, "on_each_pair's_order": {"agree": 5, "disagree": 0, "too_close_to_tell": 1}}, "all methods": {"on_each_member's_sign": {"agree": 4, "disagree": 0}, "on_each_pair's_order": {"agree": 5, "disagree": 0, "too_close_to_tell": 1}}, "HSE06-D3(BJ) against r²SCAN+rVV10": {"on_each_member's_sign": {"agree": 4, "disagree": 0}, "on_each_pair's_order": {"agree": 5, "disagree": 0, "too_close_to_tell": 1}, "mean_difference": -0.573, "mean_absolute_difference_as_percent_of_the_mean_size": 11.3, "mean_absolute_difference_in_changes_between_members_as_percent_of_their_mean_size": 6.2}, "rev-vdW-DF2 against r²SCAN+rVV10": {"on_each_member's_sign": {"agree": 4, "disagree": 0}, "on_each_pair's_order": {"agree": 6, "disagree": 0}, "mean_difference": -1.09, "mean_absolute_difference_as_percent_of_the_mean_size": 21.5, "mean_absolute_difference_in_changes_between_members_as_percent_of_their_mean_size": 20.6}, "ωB97M-V against r²SCAN+rVV10": {"on_each_member's_sign": {"agree": 3, "disagree": 0}, "on_each_pair's_order": {"agree": 3, "disagree": 0}, "mean_difference": -0.123, "mean_absolute_difference_as_percent_of_the_mean_size": 4.0, "mean_absolute_difference_in_changes_between_members_as_percent_of_their_mean_size": 15.7}, "RPBE against r²SCAN+rVV10": {"on_each_member's_sign": {"agree": 4, "disagree": 0}, "on_each_pair's_order": {"agree": 6, "disagree": 0}, "mean_difference": -2.59, "mean_absolute_difference_as_percent_of_the_mean_size": 51.0, "mean_absolute_difference_in_changes_between_members_as_percent_of_their_mean_size": 27.2}}}, {"quantity": "the energy of the whole removal from the bulk crystal, in eV", "methods_and_checks": ["A model of a step in thermal atomic layer etching. Materials and reagents are varied systematically, so this pair needn't be a known or workable etch. Each value is the energy of its equation's right side less the left, so a large positive one is a very unfavourable step. What isn't in square brackets is a gas. Each gas is the one written molecule, though some would condense or form dimers, as those of Al and Ga do strongly. Plane-wave PAW DFT, with no zero-point terms. Learned potentials proposed the structures, r²SCAN+rVV10 converged them, and any other method is a single point on those. RPBE has no dispersion term, so can put a state that dispersion binds, as it does a large adsorbed molecule, far too high. This sort missed our check against the temperatures at which chlorosilanes and TiCl₄ begin to etch fluoride powders, which tests only an order. Over 17 cases, the energy of an atom's whole removal from one flat face in r²SCAN+rVV10 put 28 of 38 like pairs (74%) in the measured order, where the mark was 75% and chance gives 50%. Those cases rest on seven slabs, and no other ligand or sort of surface was tested. With two or more ligands on the atom, one search alone can miss a far lower form. "], "members": [{"member": "AlF₃", "note": "[Al's share of the crystal] + 2 HCl → AlFCl₂ + 2 HF.", "r²SCAN+rVV10": 3.87, "HSE06-D3(BJ)": 3.45, "rev-vdW-DF2": 3.31, "RPBE": 2.21, "ωB97M-V": 3.68}, {"member": "CrF₃", "note": "[Cr's share of the crystal] + 2 HCl → CrFCl₂ + 2 HF. Its own record lists a doubt.", "r²SCAN+rVV10": 3.52, "HSE06-D3(BJ)": 3.02, "rev-vdW-DF2": 2.47, "RPBE": 1.4, "ωB97M-V": 3.5}, {"member": "FeF₃", "note": "[Fe's share of the crystal] + 2 HCl → FeFCl₂ + 2 HF.", "r²SCAN+rVV10": 2.32, "HSE06-D3(BJ)": 1.91, "rev-vdW-DF2": 1.56, "RPBE": 0.6, "ωB97M-V": 2.41}, {"member": "GaF₃", "note": "[Ga's share of the crystal] + 2 HCl → GaFCl₂ + 2 HF.", "r²SCAN+rVV10": 2.13, "HSE06-D3(BJ)": 1.61, "rev-vdW-DF2": 1.45, "RPBE": 0.38, "ωB97M-V": 1.93}], "agreement": {"margin": 0.03, "all methods but RPBE": {"on_each_member's_sign": {"agree": 4, "disagree": 0}, "on_each_pair's_order": {"agree": 6, "disagree": 0}}, "all methods": {"on_each_member's_sign": {"agree": 4, "disagree": 0}, "on_each_pair's_order": {"agree": 6, "disagree": 0}}, "HSE06-D3(BJ) against r²SCAN+rVV10": {"on_each_member's_sign": {"agree": 4, "disagree": 0}, "on_each_pair's_order": {"agree": 6, "disagree": 0}, "mean_difference": -0.462, "mean_absolute_difference_as_percent_of_the_mean_size": 15.6, "mean_absolute_difference_in_changes_between_members_as_percent_of_their_mean_size": 6.4}, "rev-vdW-DF2 against r²SCAN+rVV10": {"on_each_member's_sign": {"agree": 4, "disagree": 0}, "on_each_pair's_order": {"agree": 6, "disagree": 0}, "mean_difference": -0.762, "mean_absolute_difference_as_percent_of_the_mean_size": 25.8, "mean_absolute_difference_in_changes_between_members_as_percent_of_their_mean_size": 24.1}, "ωB97M-V against r²SCAN+rVV10": {"on_each_member's_sign": {"agree": 4, "disagree": 0}, "on_each_pair's_order": {"agree": 6, "disagree": 0}, "mean_difference": -0.08, "mean_absolute_difference_as_percent_of_the_mean_size": 4.2, "mean_absolute_difference_in_changes_between_members_as_percent_of_their_mean_size": 16.2}, "RPBE against r²SCAN+rVV10": {"on_each_member's_sign": {"agree": 4, "disagree": 0}, "on_each_pair's_order": {"agree": 6, "disagree": 0}, "mean_difference": -1.81, "mean_absolute_difference_as_percent_of_the_mean_size": 61.2, "mean_absolute_difference_in_changes_between_members_as_percent_of_their_mean_size": 22.0}}}, {"quantity": "the energy to take up the last ligand from another reagent, in eV", "methods_and_checks": ["A model of a step in thermal atomic layer etching. Materials and reagents are varied systematically, so this pair needn't be a known or workable etch. Each value is the energy of its equation's right side less the left, so a large positive one is a very unfavourable step. What isn't in square brackets is a gas. Each gas is the one written molecule, though some would condense or form dimers, as those of Al and Ga do strongly. Plane-wave PAW DFT, with no zero-point terms. Learned potentials proposed the structures, r²SCAN+rVV10 converged them, and any other method is a single point on those. RPBE has no dispersion term, so can put a state that dispersion binds, as it does a large adsorbed molecule, far too high. This sort missed our check against the temperatures at which chlorosilanes and TiCl₄ begin to etch fluoride powders, which tests only an order. Over 17 cases, the energy of an atom's whole removal from one flat face in r²SCAN+rVV10 put 28 of 38 like pairs (74%) in the measured order, where the mark was 75% and chance gives 50%. Those cases rest on seven slabs, and no other ligand or sort of surface was tested. With two or more ligands on the atom, one search alone can miss a far lower form. "], "members": [{"member": "AlF₃", "note": "[Al with 1 Cl] + SiCl₄ → [Al with 2 Cl] + SiFCl₃. By a learned potential, the surface with 1 Cl on its Al atom and 1 F fewer is metastable by about 0.7 eV.", "r²SCAN+rVV10": -0.02, "HSE06-D3(BJ)": 0.01, "rev-vdW-DF2": 0.06, "RPBE": 0.28, "ωB97M-V": -0.05}, {"member": "CrF₃", "note": "[Cr with 1 Cl] + SiCl₄ → [Cr with 2 Cl] + SiFCl₃. By a learned potential, the surface with 2 Cl on its Cr atom and 2 F fewer is metastable by about 0.4 eV. HSE06-D3(BJ) and rev-vdW-DF2 are less sure here. Its own record lists a doubt.", "r²SCAN+rVV10": -0.37, "HSE06-D3(BJ)": -0.16, "rev-vdW-DF2": -0.35, "RPBE": -0.05, "ωB97M-V": -0.29}, {"member": "FeF₃", "note": "[Fe with 1 Cl] + SiCl₄ → [Fe with 2 Cl] + SiFCl₃. By a learned potential, the surface with 2 Cl on its Fe atom and 2 F fewer is metastable by about 0.7 eV. HSE06-D3(BJ) is less sure here.", "r²SCAN+rVV10": -0.41, "HSE06-D3(BJ)": -0.15, "rev-vdW-DF2": -0.29, "RPBE": 0.14, "ωB97M-V": -0.35}, {"member": "GaF₃", "note": "[Ga with 1 Cl] + SiCl₄ → [Ga with 2 Cl] + SiFCl₃. By a learned potential, the surface with 2 Cl on its Ga atom and 2 F fewer is metastable by about 0.7 eV.", "r²SCAN+rVV10": -0.3, "HSE06-D3(BJ)": -0.27, "rev-vdW-DF2": -0.27, "RPBE": 0.01, "ωB97M-V": -0.28}], "agreement": {"margin": 0.03, "all methods but RPBE": {"on_each_member's_sign": {"agree": 3, "disagree": 1}, "on_each_pair's_order": {"agree": 3, "disagree": 3}}, "all methods": {"on_each_member's_sign": {"agree": 1, "disagree": 2, "too_close_to_tell": 1}, "on_each_pair's_order": {"agree": 3, "disagree": 3}}, "HSE06-D3(BJ) against r²SCAN+rVV10": {"on_each_member's_sign": {"agree": 3, "disagree": 0, "too_close_to_tell": 1}, "on_each_pair's_order": {"agree": 3, "disagree": 2, "too_close_to_tell": 1}, "mean_difference": 0.133, "mean_absolute_difference_as_percent_of_the_mean_size": 48.2, "mean_absolute_difference_in_changes_between_members_as_percent_of_their_mean_size": 70.2}, "rev-vdW-DF2 against r²SCAN+rVV10": {"on_each_member's_sign": {"agree": 3, "disagree": 0, "too_close_to_tell": 1}, "on_each_pair's_order": {"agree": 4, "disagree": 1, "too_close_to_tell": 1}, "mean_difference": 0.0625, "mean_absolute_difference_as_percent_of_the_mean_size": 22.7, "mean_absolute_difference_in_changes_between_members_as_percent_of_their_mean_size": 28.2}, "ωB97M-V against r²SCAN+rVV10": {"on_each_member's_sign": {"agree": 3, "disagree": 0, "too_close_to_tell": 1}, "on_each_pair's_order": {"agree": 5, "disagree": 0, "too_close_to_tell": 1}, "mean_difference": 0.0325, "mean_absolute_difference_as_percent_of_the_mean_size": 17.3, "mean_absolute_difference_in_changes_between_members_as_percent_of_their_mean_size": 29.8}, "RPBE against r²SCAN+rVV10": {"on_each_member's_sign": {"agree": 1, "disagree": 1, "too_close_to_tell": 2}, "on_each_pair's_order": {"agree": 4, "disagree": 2}, "mean_difference": 0.37, "mean_absolute_difference_as_percent_of_the_mean_size": 134.5, "mean_absolute_difference_in_changes_between_members_as_percent_of_their_mean_size": 61.3}}}, {"quantity": "the energy of the whole removal from this site by that reagent, in eV", "methods_and_checks": ["A model of a step in thermal atomic layer etching. Materials and reagents are varied systematically, so this pair needn't be a known or workable etch. Each value is the energy of its equation's right side less the left, so a large positive one is a very unfavourable step. What isn't in square brackets is a gas. Each gas is the one written molecule, though some would condense or form dimers, as those of Al and Ga do strongly. Plane-wave PAW DFT, with no zero-point terms. Learned potentials proposed the structures, r²SCAN+rVV10 converged them, and any other method is a single point on those. RPBE has no dispersion term, so can put a state that dispersion binds, as it does a large adsorbed molecule, far too high. This sort missed our check against the temperatures at which chlorosilanes and TiCl₄ begin to etch fluoride powders, which tests only an order. Over 17 cases, the energy of an atom's whole removal from one flat face in r²SCAN+rVV10 put 28 of 38 like pairs (74%) in the measured order, where the mark was 75% and chance gives 50%. Those cases rest on seven slabs, and no other ligand or sort of surface was tested. With two or more ligands on the atom, one search alone can miss a far lower form. "], "members": [{"member": "AlF₃", "note": "[surface] + 2 SiCl₄ → [vacancy] + AlFCl₂ + 2 SiFCl₃. In r²SCAN+rVV10 the vacancy can heal by 0.7 eV.", "r²SCAN+rVV10": 5.04, "HSE06-D3(BJ)": 4.67, "rev-vdW-DF2": 4.28, "RPBE": 2.72, "ωB97M-V": 4.85}, {"member": "CrF₃", "note": "[surface] + 2 SiCl₄ → [vacancy] + CrFCl₂ + 2 SiFCl₃. In r²SCAN+rVV10 the vacancy can heal by 1.5 eV. HSE06-D3(BJ) and rev-vdW-DF2 are less sure here. Its own record lists a doubt. ", "r²SCAN+rVV10": 4.93, "HSE06-D3(BJ)": 4.65, "rev-vdW-DF2": 3.61, "RPBE": 1.99}, {"member": "FeF₃", "note": "[surface] + 2 SiCl₄ → [vacancy] + FeFCl₂ + 2 SiFCl₃. In r²SCAN+rVV10 the vacancy can heal by 0.5 eV. HSE06-D3(BJ) is less sure here.", "r²SCAN+rVV10": 3.17, "HSE06-D3(BJ)": 2.82, "rev-vdW-DF2": 2.24, "RPBE": 0.97, "ωB97M-V": 3.31}, {"member": "GaF₃", "note": "[surface] + 2 SiCl₄ → [vacancy] + GaFCl₂ + 2 SiFCl₃. In r²SCAN+rVV10 the vacancy can heal by 1.1 eV.", "r²SCAN+rVV10": 2.87, "HSE06-D3(BJ)": 2.44, "rev-vdW-DF2": 2.0, "RPBE": 0.6, "ωB97M-V": 2.68}], "agreement": {"margin": 0.03, "all methods but RPBE": {"on_each_member's_sign": {"agree": 4, "disagree": 0}, "on_each_pair's_order": {"agree": 5, "disagree": 0, "too_close_to_tell": 1}}, "all methods": {"on_each_member's_sign": {"agree": 4, "disagree": 0}, "on_each_pair's_order": {"agree": 5, "disagree": 0, "too_close_to_tell": 1}}, "HSE06-D3(BJ) against r²SCAN+rVV10": {"on_each_member's_sign": {"agree": 4, "disagree": 0}, "on_each_pair's_order": {"agree": 5, "disagree": 0, "too_close_to_tell": 1}, "mean_difference": -0.357, "mean_absolute_difference_as_percent_of_the_mean_size": 8.9, "mean_absolute_difference_in_changes_between_members_as_percent_of_their_mean_size": 5.7}, "rev-vdW-DF2 against r²SCAN+rVV10": {"on_each_member's_sign": {"agree": 4, "disagree": 0}, "on_each_pair's_order": {"agree": 6, "disagree": 0}, "mean_difference": -0.97, "mean_absolute_difference_as_percent_of_the_mean_size": 24.2, "mean_absolute_difference_in_changes_between_members_as_percent_of_their_mean_size": 21.0}, "ωB97M-V against r²SCAN+rVV10": {"on_each_member's_sign": {"agree": 3, "disagree": 0}, "on_each_pair's_order": {"agree": 3, "disagree": 0}, "mean_difference": -0.08, "mean_absolute_difference_as_percent_of_the_mean_size": 4.7, "mean_absolute_difference_in_changes_between_members_as_percent_of_their_mean_size": 15.2}, "RPBE against r²SCAN+rVV10": {"on_each_member's_sign": {"agree": 4, "disagree": 0}, "on_each_pair's_order": {"agree": 6, "disagree": 0}, "mean_difference": -2.43, "mean_absolute_difference_as_percent_of_the_mean_size": 60.8, "mean_absolute_difference_in_changes_between_members_as_percent_of_their_mean_size": 27.4}}}]}